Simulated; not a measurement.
{"formula": "CdS", "space_group": "Fm-3m", "property": "electronic permittivity and Born charges", "method": {"name": "HSE06 perturbation theory, with the ions held, on the structure from r²SCAN", "program": "dft", "known_error": "In our tests of HSE06 on 19 crystals without moments, the electronic permittivity was typically 2% from the measured one, and at worst 35% too low."}, "notes": ["The indices and the reflectance, at normal incidence, hold well below the gap and above the vibrations, and the polarisability is by Clausius and Mossotti's relation.", "The structure's stability wasn't tested in HSE06.", "The remaining notes are on the crystal's structure and ground state.", "A real form can lie above another if it is made at high pressure or temperature. DFT can also misrank two forms, as r²SCAN puts rutile above anatase, and hcp Co above bcc."], "caution": "Some of these results are doubtful; see the notes after them.", "values": {"electronic_permittivity": 7.39, "refractive_index": 2.72, "principal_refractive_indices": [2.719, 2.719, 2.719], "birefringence": 0.0, "reflectance_below_the_gap": 0.214, "electronic_polarisability_Å3_per_formula_unit": 6.59, "electronic_permittivity_tensor": [[7.39, 0, 0], [0, 7.39, 0], [0, 0, 7.39]], "born_charges_e": [{"site": "Cd", "mean": 2.93}, {"site": "S", "mean": -2.93}]}, "measured": ["Measured on CdS (P63mc): electronic permittivity 5.32.", "Measured on CdS (P63mc): electronic permittivity 5.23.", "Measured on CdS (wurtzite, P63mc): electronic permittivity 5.2 (averaged).", "Measured on CdS (P63mc): refractive index 2.44.", "Measured on CdS (P63mc): refractive index 2.32.", "Measured on CdS (greenockite, P63mc): refractive index 2.506 (at 589 nm).", "Measured on CdS (P63mc): size of the birefringence 0.014 (single crystal, at 550 nm).", "Measured on CdS (hexagonal, P63mc): size of the birefringence 0.023 (at 589 nm)."], "structure": {"cell": {"a": 5.453}, "sites": [["Cd", "4a", 0, 0, 0], ["S", "4b", 0.5, 0.5, 0.5]], "relaxed_in": "r²SCAN", "starting_structure": "a calculated one from the Materials Project"}, "ground_state": {"method": "r²SCAN", "program": "dft", "energy_above_hull_meV_per_atom": 80, "magnetic_order": "none"}, "notes_on_the_results": {"notes": ["Where the gap without exact exchange is narrow or closed, as it is here, HSE06's electronic permittivity can be far off.", "The remaining notes are on the crystal's structure and ground state.", "The crystal lies 80 meV per atom above another structure of this formula, a measured one (COD 1011054) in space group P6_3mc.", "At its size, the gap in r²SCAN is typically 20 to 40% too narrow, by our tests, and can be under half the real one."]}, "run_times": {"this_property": ["HSE06 single point (2 atoms, 5×5×5 k-mesh): 3 s on 16 vCPUs (AMD EPYC).", "HSE06 DFPT permittivity and Born charges with their ground state (2 atoms, 5×5×5 k-mesh, 6×6×6 k-mesh for the field's response in a reduced basis, 3×3×3 k-mesh for the exact exchange in that response): 15 s on 16 vCPUs (AMD EPYC).", "Together these used 4.8 vCPU-minutes."]}}